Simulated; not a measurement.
{"formula": "FeCoPd3", "space_group": "P2_1/m", "property": "plasma frequency and Fermi velocity", "method": {"name": "r²SCAN", "program": "The DFT code and BoltzTraP2 26.3.1", "known_error": "In our tests on 28 metals, its plasma frequencies missed the measured ones by 13% in the median and were mostly too high, most of all in the magnets Fe and FeSn, at 1.7 and 2.6 times the measured."}, "notes": ["BoltzTraP2 interpolated the bands from 8556 irreducible k-points. The sums over the Fermi surface are at 300 K, without spin–orbit coupling. The plasma frequency is Drude's, unscreened. All electrons are taken to have one mean free path λ, which isn't calculated. Correlations that make electrons heavier are left out.", "These are the figures of the magnetic order that is given, and can change much with that order.", "The remaining notes are on the crystal's structure and ground state.", "r²SCAN puts the magnetic metals Cr, Fe and Co too low in energy beside many of their compounds, so one that has been made can seem unstable, most of all where that element is among its competing phases.", "r²SCAN can give a metal moments that are too large, or that the real one lacks, and can choose the wrong order."], "structure": {"cell": {"a": 4.657, "b": 4.366, "c": 7.144, "beta": 108.83}, "sites": [["Fe", "2e", 0.2254, 0.25, 0.2962], ["Co", "2e", 0.613, 0.25, 0.0956], ["Pd", "2e", 0.0435, 0.25, 0.9049], ["Pd", "2e", 0.445, 0.25, 0.709], ["Pd", "2e", 0.8242, 0.25, 0.4894]], "relaxed_in": "r²SCAN", "starting_structure": "a calculated one from the Alexandria database"}, "values": {"plasma_frequency_eV": 5.11, "rms_fermi_velocity_1e5_m_per_s": 4.86, "resistivity_times_mean_free_path_1e-16_ohm_m2": 12.6, "lowest_plasma_frequency_eV": 4.97, "highest_plasma_frequency_eV": 5.21, "resistivity_times_mean_free_path_along_best_axis_1e-16_ohm_m2": 11.9, "resistivity_times_mean_free_path_along_worst_axis_1e-16_ohm_m2": 13.7, "spin_polarisation_of_current_percent": 73}, "ground_state": {"method": "r²SCAN", "program": "dft", "energy_above_hull_meV_per_atom": 62, "magnetic_order": "ferromagnetic"}, "notes_on_the_results": {"notes": ["The plasma frequency is 5.21 eV at 14° from [101], 5.16 along b and 4.97 at 11° from [10−1], with a root mean square of 5.11.", "The resistivity times λ is 11.9 × 10⁻¹⁶ Ω m² at 3° from the normal to the bc plane, 12.4 along b and 13.7 at 3° from c, with a harmonic mean of 12.6.", "The mean plasma frequency is 4.76 eV for the majority spin and 1.86 eV for the minority spin, which add in squares. In these sums the two spins have 0.13 and 0.45 states per eV and atom, with root-mean-square velocities of 9.59 and 2.01 × 10⁵ m/s. With one relaxation time, the current's spin polarisation is 73%, in favour of the majority spin."]}, "run_times": {"this_property": ["r²SCAN single point with band energies, 42 runs (10 atoms, 640 k-points, spin-polarised): from 26 s (bands at 372 k-points) to 97 s (bands at 345 k-points) on 16 vCPUs, summing to 32 min.", "BoltzTraP2, band interpolation and Boltzmann transport, 4 runs (10 atoms, 14 bands): from 38 s (162 irreducible k-points) to 1.7 min (3,102 irreducible k-points) on 4 vCPUs (AMD EPYC), summing to 3.8 min.", "BoltzTraP2, band interpolation and Boltzmann transport (10 atoms, 14 bands, 8,556 irreducible k-points): 3.6 min on 32 vCPUs (Intel Xeon).", "Together these used 11 vCPU-hours."]}}